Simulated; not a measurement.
{"formula": "SrCu4Sn2", "space_group": "I4/mcm", "property": "dilute substitutional solute", "of": {"solute": "Cr"}, "method": {"name": "r²SCAN supercell, relaxed in a fixed cell and corrected for its strain", "program": "dft", "known_error": "In pure non-magnetic metals, plain r²SCAN missed 22 measured heats of solution by 0.13 eV on average and up to 0.5, 32 changes of volume by 0.6 Å³ and up to 3.8, with transition metals' the worst, and 18 bindings with a vacancy by 0.07 eV and up to 0.2, and all three heats at saturation were 0.3 to 0.7 eV too high; no compound was checked."}, "notes": ["One atom of Cr took the place of one of Cu or Sr or Sn in a supercell of 56 atoms that repeats every 11.3 Å, and the atoms were relaxed in the fixed cell. Each of three unlike sites was calculated.", "The values leave out spin–orbit coupling."], "values": {"replaces": "Cu", "heat_of_solution_from_its_element_eV": 0.63, "chemical_potential_of_the_replaced_atom_for_that_heat_from_its_element_eV": 0.0, "heat_of_solution_at_saturation_eV": 0.63, "change_of_volume_Å3_per_solute_atom": 7.0, "solute_moment_μB": 3.4}, "structure": {"cell": {"a": 8.182, "c": 7.737}, "sites": [["Sr", "4a", 0, 0, 0.25], ["Cu", "16l", 0.1334, 0.6334, 0.1605], ["Sn", "8h", 0.3372, 0.8372, 0]], "relaxed_in": "r²SCAN", "starting_structure": "a calculated one from the Materials Project"}, "ground_state": {"method": "r²SCAN", "program": "dft", "energy_above_hull_meV_per_atom": 34, "magnetic_order": "none"}, "notes_on_the_results": {"notes": ["Its heat of solution on Cu is 0.63 eV, counted from antiferromagnetic bcc Cr (space group Im-3m). By these energies the host lies above a mixture of other phases, and so can't grow in equilibrium. The conditions that those would set stand in for its growth, and of them the one that favours the solute most is taken, with a chemical potential, counted from the element at 0 K, of 0.00 eV for Cu, in equilibrium with elemental Cu. The heat would be 1.35 eV on Sr and 1.45 eV on Sn, in the growth that favours each. So those differences needn't be site preferences. The Cr prefers the site of Cu to that of Sr by 0.72 eV where the host is grown poorest in Cu or Sr, and the site of Cu to that of Sn by 0.83 eV where it is poorest in Sn. None of the compounds of Cr that were calculated would form first in that growth, so the heat at saturation is the same. The higher the heat at saturation, the less dissolves. The host lies 34 meV per atom above its competing phases of other formulas, and is taken as level with them for the chemical potentials, which is a convention: setting them by the host and some of those phases could move a heat by many times that much. r²SCAN puts the magnetic metal Cr too low in energy beside many of its compounds, so a heat that is counted from it may be some tenths of an eV too high, above all where the solute loses its moment.", "With the Cr on Cu, relaxing moves the nearest atoms: 3 Cu by 0.07 Å outwards; 4 Sn by 0.05 Å outwards on average. The Cr ends 0.06 Å off the site, and as nearest neighbours has 5 Cu at 2.55 to 3.01 Å and 4 Sn at 2.71 to 2.77 Å. By the cell's stress and the host's bulk modulus, each atom of Cr would swell the crystal by 7.0 Å³, or 38% of a mean atom's volume. The Cr has a moment of 3.43 μB. A real solute's may fluctuate or be screened, which this calculation can't show, and its size and heat depend on it. The cell has a net moment of 3.80 μB, along the solute's.", "On Sr the Cr would change the volume by −9.9 Å³, has a moment of 4.27 μB, and has 8 Cu at 3.10 Å, 8 Sn at 3.63 Å and 2 Sr at 3.70 Å. On Sn it would change the volume by −2.8 Å³, has a moment of 3.66 μB, and has 8 Cu at 2.60 to 2.66 Å.", "No site between the atoms was calculated. Each cell was relaxed again after the Cr had been pushed 0.3 Å off its place, so that no symmetry could hold it. That gained no more than 0.02 eV. A lower form may still have been missed. Zero-point motion and the entropy of vibrations are left out."]}, "run_times": {"this_property": ["Choice of a supercell: 2 s on 16 vCPUs (AMD EPYC).", "r²SCAN single point, 9 runs: from 9 s (14 atoms, 500 k-points) to 9.5 min (56 atoms, 5×5×5 k-mesh, spin-polarised) on 16 vCPUs, summing to 24 min.", "r²SCAN relaxation in a fixed cell, 12 runs (56 atoms, 16 k-points): from 20 s (4 steps) to 7.0 min (spin-polarised, 5 steps) on 16 vCPUs, summing to 28 min.", "Together these used 14 vCPU-hours.", "Its runs, timed or not, include those on the perfect crystal, but not any shared ones behind its elements' energies and its competing phases."]}}